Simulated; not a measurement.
{"title": "Hf dissolved in NiSi₂", "series": ["Guests in NiSi₂, on the Ni site", "Guests in NiSi₂, on the Si site", "Hf in silicides, on a metal's site", "Hf in silicides, on a non-metal's site"], "method": "Plane-wave PAW DFT in our DFT code, in a neutral periodic cell of the ideal crystal, of fixed size, at 0 K, with no zero-point energy or spin–orbit coupling. The learned potential PET-MAD-S 1.6 proposed starting structures, and gives none of the values. r²SCAN relaxed them with quicker settings: a 2×2×2 k-mesh, a smearing of 0.2 eV, coarser grids, larger cores for a host's late metals, and plane waves that fade out around 390 eV. r²SCAN's energies are single points at those structures, on a 5×5×5 mesh (interpolated from a coarser one) with that cutoff at 510 eV and a search for lower electronic and magnetic states, and are extrapolated from a smearing of 0.1 eV to none. PBEsol, RPBE and optB86b-vdW gave single points on the coarse mesh, with spin only where r²SCAN has moments and with those structures stretched to each one's own lattice, and take r²SCAN's correction for the mesh.", "definitions": "A solution energy is that of putting one guest atom in the crystal, and is positive where that costs energy. The guest comes from hexagonal close-packed Hf. A removed host atom goes to a reservoir at either of two limits. Each is where the host meets that pure element (face-centred cubic Ni; diamond-cubic Si) or, if that comes first, where the other element's vacancies cost nothing. Each method has its own limits, which are named as in r²SCAN. These are outer bounds, which ignore antisites, the host's other compounds and any that the guest would form. A relaxation volume is by how much the defect would swell a free crystal, from the cell's pressure. The strain energy is roughly what that swelling would take off the solution energy, and hasn't been taken off. A route's highest saddle includes the making of any vacancy, and so is its activation energy in equilibrium, along its easiest direction. Routes and sites that aren't listed aren't compared, and may be lower.", "known_errors": "These solution energies haven't been checked against measurements. In compounds, activation energies were on average 51% off the measured ones, and 9 of 10 were too high. That misses our mark for the values. In tests, a final mesh 1.6 times as dense moved 9 solution energies by 0.03 eV on average (0.9% of their size, and 0.06 eV at most). Cells of twice the size moved 15 solution energies by 0.05 eV on average (1.4% of their size, and 0.19 eV at most). VASP in our DFT code's place moved 9 solution energies by 0.01 eV on average (0.3% of their size, and 0.03 eV at most).", "doubts": ["Some of these results are doubtful; see the notes after them."], "host": {"name": "NiSi₂", "structure": "fluorite", "space_group": "Fm-3m (225)", "r²SCAN lattice constants, Å": [5.386, 5.386, 5.386], "r²SCAN bulk modulus, GPa": 161, "supercell": "192 sites, at least 15.23 Å from their images", "formation energy, eV per atom": {"r²SCAN": -0.35, "PBEsol": -0.45, "RPBE": -0.31, "optB86b-vdW": -0.33}, "r²SCAN mean Bader charges, e": {"Ni": -0.97, "Si": 0.49}, "r²SCAN chemical potentials, in eV from the pure elements'": {"Ni-rich (where Si vacancies cost nothing)": {"Ni": -0.71, "Si": -0.17}, "Si-rich": {"Ni": -1.05, "Si": 0.0}}}, "sites": {"on the Ni site": {"solution energy, eV": {"against pure Ni": {"r²SCAN": 3.48, "PBEsol": 3.4, "RPBE": 2.98, "optB86b-vdW": 3.02}, "Ni-rich (where Si vacancies cost nothing)": {"r²SCAN": 2.77, "PBEsol": 3.4, "RPBE": 2.98, "optB86b-vdW": 3.02}, "Si-rich": {"r²SCAN": 2.43, "PBEsol": 2.05, "RPBE": 2.04, "optB86b-vdW": 2.03}}, "agreement": "r²SCAN, PBEsol, RPBE and optB86b-vdW put its value against pure Ni from 2.98 to 3.48 eV, a spread of 14% of r²SCAN's value.", "in r²SCAN": {"guest's nearest atoms' distances, Å": {"Si": [2.51, 2.55, 2.55, 2.55, 2.6, 2.61, 2.61, 2.68]}, "guest's Bader charge, e": 1.25, "guest's Bader volume, Å³": 13.3, "guest's moment, μB": 0.0, "relaxation volume, Å³": 22.6, "those distances in the perfect crystal, Å": {"Si": [2.33, 2.33, 2.33, 2.33, 2.33, 2.33, 2.33, 2.33]}, "guest's distance from the site, Å": 0.31, "largest move of a host atom, Å": 0.49, "strain energy of the fixed cell, eV": 0.1, "atoms around the guest (x y z from it, Å)": "Si 1.45 -1.43 1.47; Si 1.31 -1.30 -1.75; Si -1.75 -1.30 1.32; Si 1.30 1.75 1.31; Si -1.63 -1.23 -1.62; Si 1.24 1.63 -1.61; Si -1.61 1.63 1.25; Si -1.55 1.55 -1.54"}}, "on the Si site": {"solution energy, eV": {"against pure Si": {"r²SCAN": 0.15, "PBEsol": 0.32, "RPBE": 0.1, "optB86b-vdW": 0.05}, "Ni-rich (where Si vacancies cost nothing)": {"r²SCAN": -0.02, "PBEsol": -0.36, "RPBE": -0.37, "optB86b-vdW": -0.44}, "Si-rich": {"r²SCAN": 0.15, "PBEsol": 0.32, "RPBE": 0.1, "optB86b-vdW": 0.05}}, "agreement": "r²SCAN, PBEsol, RPBE and optB86b-vdW put its value against pure Si from 0.05 to 0.32 eV, a spread of 180% of r²SCAN's value.", "in r²SCAN": {"guest's nearest atoms' distances, Å": {"Ni": [2.47, 2.47, 2.47, 2.47], "Si": [2.74, 2.74, 2.74, 2.74, 2.74, 2.74]}, "guest's Bader charge, e": 1.59, "guest's Bader volume, Å³": 12.7, "guest's moment, μB": 0.0, "relaxation volume, Å³": 10.9, "those distances in the perfect crystal, Å": {"Ni": [2.33, 2.33, 2.33, 2.33], "Si": [2.69, 2.69, 2.69, 2.69, 2.69, 2.69]}, "guest's distance from the site, Å": 0.0, "largest move of a host atom, Å": 0.14, "strain energy of the fixed cell, eV": 0.02, "atoms around the guest (x y z from it, Å)": "Ni -1.43 -1.43 -1.43; Ni 1.43 1.43 -1.42; Ni -1.42 1.43 1.43; Ni 1.43 -1.42 1.43; Si -2.74 0.00 0.00; Si 0.00 0.00 -2.74; Si 0.00 -2.74 0.00; Si 0.00 0.00 2.74; Si 2.74 0.00 0.00; Si 0.00 2.74 0.00"}}}, "compared": {"Ni-rich (where Si vacancies cost nothing)": {"lowest of these sites": {"r²SCAN": "Si site", "PBEsol": "Si site", "RPBE": "Si site", "optB86b-vdW": "Si site"}, "each route's highest saddle over the guest on its lowest site, eV": {"by Ni vacancies": {"PBEsol": 7.59, "RPBE": 7.05, "optB86b-vdW": 7.13}}}, "Si-rich": {"lowest of these sites": {"r²SCAN": "Si site", "PBEsol": "Si site", "RPBE": "Si site", "optB86b-vdW": "Si site"}, "each route's highest saddle over the guest on its lowest site, eV": {"by Ni vacancies": {"PBEsol": 4.2, "RPBE": 4.7, "optB86b-vdW": 4.67}}}}, "notes_on_the_results": {"doubts": ["The route by Ni vacancies has doubts, which its own record lists."]}, "run_times": ["r²SCAN relaxation of the perfect supercell, in our DFT code (192 atoms): 103 s on 16 vCPUs (AMD EPYC).", "r²SCAN single points at the full cutoff, on the fine mesh with a search for lower electronic states, and on the coarse mesh, in our DFT code, 3 runs (192 atoms): 65 to 72 s each on one H100.", "single points in PBEsol, RPBE, optB86b-vdW, in our DFT code, 3 runs (192 atoms): 13 to 15 s each on one H100.", "relaxations of a reference crystal or molecule in each functional, in our DFT code, 8 runs (1 to 8 atoms): 6 to 22 s each on 8 vCPUs (AMD EPYC).", "a search for single sites' forms with the learned potential PET-MAD-S 1.6, which only proposes structures, 2 runs (192 atoms): 139 to 370 s each on 8 vCPUs (AMD EPYC, Intel Xeon).", "r²SCAN relaxations of one site, in our DFT code, 2 runs (192 atoms): 183 to 774 s each on 8 vCPUs (AMD EPYC 9755, Intel Xeon 6975P-C)."]}